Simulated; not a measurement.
{"formula": "Cu2CdSnSe2S2", "space_group": "Fmm2", "property": "point defect", "of": {"defect": "N on Se's site"}, "method": {"name": "HSE06 supercell at one k-point, with the atoms held where r²SCAN left them after a search in PBEsol, and corrected for its size", "program": "VASP 6.6.1, with our DFT code for the band gap and the permittivities, our DFT code for the step to the valence-band top, and pydefect 0.10.1 for the correction", "known_error": "Only two deep acceptors' levels were checked, which were 0.06 and 0.13 eV deeper than measured. Any check of this hybrid's levels against measurement, here or in the notes, used r²SCAN's step from the supercell's highest filled level to the valence-band top. None was repeated with the hybrid's own step, which is used here. That step is calculated in our DFT code, and is taken to be the same in VASP."}, "notes": ["Charges from +1 to −1 were calculated, in a supercell of 48 atoms whose images lie 10.6 Å apart. There, at one mean-value k-point, away from Γ, VASP relaxed eight defect structures with PBEsol, and then, with r²SCAN, the best at each charge that the defect held. A relaxation stops, often at its first step in the second functional, once it is predicted to gain under 4 meV more in the first or 8 meV in the second, and that gain is counted. One that runs out of steps may have up to 50 meV left. The size correction (after Kumagai and Oba) uses a static permittivity of 12.5 to 12.8 by axis, from our DFT code's perturbation theory with r²SCAN. That functional gives this crystal a direct gap of only 0.19 eV, so the permittivity is a rough one, from a coarse k-mesh that avoids the points of high symmetry.", "Only the nearest neighbours are listed, so longer bonds may be left out.", "The remaining notes are on the crystal's structure and ground state.", "r²SCAN puts Cu's and Ag's filled d levels too high, so such a compound's gap is typically 0.6 to 1.1 eV too narrow, and can close."], "caution": "Some of these results are doubtful; see the notes after them.", "structure": {"cell": {"a": 8.08, "b": 8.071, "c": 11.194}, "sites": [["Cu", "8b", 0.25, 0.25, 0], ["Cd", "4a", 0, 0, 0.2282], ["Sn", "4a", 0, 0, 0.7345], ["Se", "8d", 0.2464, 0, 0.8776], ["S", "8c", 0, 0.2393, 0.5976]], "relaxed_in": "r²SCAN", "starting_structure": "a calculated one from the Open Quantum Materials Database"}, "values": {"host_band_gap_eV": 0.86, "stable_charges": [0, -1], "transition_levels": [{"charges": "0/-1", "above_valence_band_eV": null, "below_conduction_band_eV": null}]}, "ground_state": {"method": "r²SCAN", "program": "our DFT code", "energy_above_hull_meV_per_atom": 20, "magnetic_order": "none"}, "notes_on_the_results": {"notes": ["VASP then ran HSE06 on two of the defect's structures and on the perfect cell, with the atoms held. Those are the states that were stable in r²SCAN or might become so, and the hybrid hasn't tested any other charge. The valence-band top is the perfect cell's highest level, moved by HSE06's own step from its k-point to the true top, and the gap of 0.9 eV is HSE06's by our DFT code. These values leave out spin–orbit coupling, which narrows the ground state's gap by 0.02 eV. The step from the perfect cell's highest filled level to the valence-band top is 0.16 eV, by two HSE06 runs in our DFT code on r²SCAN's structures: the perfect supercell at its one k-point, and the crystal's own cell on a k-mesh. Having only one k-point shifts that level, usually downwards through the exact exchange, and counting the step from it cancels that error.", "A carrier that is widely spread in r²SCAN isn't shown to be localised in the hybrid. In so small a cell its exchange with itself and the size correction then make its level too deep, so that isn't settled. In our tests such acceptors came out 0.15 to 0.35 eV deeper than measured.", "As the Fermi level rises through the gap, the defect's charge goes from 0 to −1. (0/−1) isn't settled, and came out 0.31 eV above the valence-band top and 0.55 eV below the conduction-band bottom. No positive state was found to be stable in the gap.", "Counting from the valence-band top, the study from r²SCAN's energies, in the same gap, has (0/−1) at 0.08 eV.", "At a charge of −1, it has 2 Cu at 1.96 Å, 1 Sn at 2.04 Å and 1 Cd at 2.21 Å, where Se had 2 Cu at 2.44 Å, 1 Sn at 2.56 Å and 1 Cd at 2.64 Å. At a charge of 0, with one unpaired electron and 66% of the atoms' spin on two Cu and one N, it has 2 Cu at 1.96 Å, 1 Sn at 2.06 Å and 1 Cd at 2.22 Å, where Se had 2 Cu at 2.44 Å, 1 Sn at 2.56 Å and 1 Cd at 2.64 Å.", "At a charge of −1, HSE06 leaves a force of 0.7 eV/Å, net of any in the perfect cell, on an atom, so that state might gain up to some tenths of an eV by relaxing."]}, "run_times": {"this_property": ["Our DFT code, r²SCAN single point (8 atoms, 4×4×4 k-mesh): 8 s on 4 vCPUs (AMD EPYC).", "Our DFT code, HSE06 single point with band energies, 2 runs (8 atoms, 75 k-points): 71 s (bands at 2 k-points) and 96 s (bands at 4 k-points) on 16 vCPUs (AMD EPYC).", "Our DFT code, HSE06 single point (8 atoms, 75 k-points): 55 s on 16 vCPUs (AMD EPYC).", "Our DFT code, r²SCAN single point with band energies (8 atoms, 5×5×5 k-mesh, bands at 4 k-points): 13 s on 4 vCPUs (AMD EPYC).", "Our DFT code, r²SCAN DFPT permittivity and Born charges with their ground state (8 atoms, 4×4×4 k-mesh): 3.3 min on 16 vCPUs (AMD EPYC).", "Our DFT code, r²SCAN DFPT Γ-point phonons with their ground state (8 atoms, 4×4×4 k-mesh): 11 min on 16 vCPUs (AMD EPYC).", "pydefect, finite-size charge corrections, 8 runs: 2 to 3 s each on 4 vCPUs, summing to 21 s.", "Our DFT code, HSE06 single point of the perfect supercell for the step to the valence-band top (48 atoms, 1 k-point): 16 s on 16 vCPUs (Intel Xeon).", "Our DFT code, HSE06 single point with band edges for the step to the valence-band top (8 atoms, 125 k-points): 53 s on 16 vCPUs (Intel Xeon).", "Its runs, timed or not, include those on the perfect crystal, and the semilocal search for the defect's structures."]}}